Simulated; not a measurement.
{"material": "amorphous Si₆₀Ca₂₉Mg₁₁ oxynitride with 53% N", "family": "silicate glasses and oxynitrides", "design": {"base": "Si", "second": "Ca", "second_percent": 29, "third": "Mg", "third_percent": 11, "fourth": null, "fourth_percent": 0, "nitrogen": 53}, "nominal_atomic_percent": {"Ca": 12.8, "Mg": 4.86, "N": 29.6, "O": 26.25, "Si": 26.49}, "method": "One cell of this glass, which learned potentials quenched from the melt and DFT then relaxed. One cell's values scatter about the glass's. Springs kept the hot anions from pairing. So fast a quench leaves more disorder than a real glass has, and the composition may really crystallise or unmix. VASP then calculated the cells in r²SCAN+rVV10 at one k-point, without spin. A cell counts as relaxed if no force is over 0.15 eV/Å. A learned potential proposes how the ions follow a strain or a field, and directions in which it slides are pinned. That can leave one cell's modulus a fifth too high. The moduli are Voigt's averages, an upper bound. Neighbours are counted within 1.32 times the cation's usual distance to its three nearest anions, and their means are over the cations. The mean bond length averages each kind of bond's median. The formation energy is from the elements' crystals and molecules, whose runs had their own cutoff and k-meshes, with no correction. The electrons' responses are plain r²SCAN's. The spectrum is of independent electrons on a finer mesh, with the empty bands raised by HSE06's shift. Tauc's line is fitted where α is 30,000 to 200,000 per cm, and no gap is given where it ends well below the cells' lowest transitions. The index is at 633 nm, from ε∞ in a finite field, with that spectrum's dispersion.", "check_against_measurements": {"summary": "Against measurements on dense films and bulk glasses of oxides and oxynitrides, this method's mean error, and its root-mean-square error in a change, were: density 1% low and 5% (45 cases); Young's modulus 18% low and 21% (29 cases); index 1% high and 3% (34 cases); dielectric constant κ 3% low and 37% (76 cases); Tauc gap 13% low and 23% (31 cases, and 1 with no value). Over amorphous materials of all sorts, they were 1% high and 2% for 50 bond lengths, and 1% high and 13% for 53 coordination numbers. No formation energy or thermal conductivity was compared.", "properties": {"density": {"bar": "met", "least_change_taken_as_resolved": "12%"}, "Young's modulus": {"bar": "missed, with an error in a change of 21% (23% among films), against a bar of 11% and 64% for predicting no change", "least_change_taken_as_resolved": "26%"}, "refractive index": {"bar": "missed, with an error in a change of 4.1% among films, against a bar of 3.5% and 19% for predicting no change", "least_change_taken_as_resolved": "7%"}, "dielectric constant κ": {"bar": "missed, with an error in a change of 37% (45% among films), against a bar of 15% and 90% for predicting no change", "least_change_taken_as_resolved": "45%"}, "Tauc gap": {"bar": "missed, with an error in a change of 23%, against a bar of 9% and 39% for predicting no change", "least_change_taken_as_resolved": "26%"}, "mean bond length": {"bar": "missed, with an error in a change of 2.7% among films, against a bar of 2% and 22% for predicting no change", "least_change_taken_as_resolved": "4%"}, "mean coordination number": {"bar": "missed, with an error in a change of 13% (15% among films), against a bar of 10% and 69% for predicting no change", "least_change_taken_as_resolved": "17%"}}}, "atoms_in_the_cell": {"Ca": 13, "Mg": 5, "N": 30, "O": 27, "Si": 27}, "density_g_per_cm3": 2.841, "youngs_modulus_gpa": 111.533, "mean_coordination": 4.667, "mean_bond_length_angstrom": 2.022, "formation_energy_ev_per_atom": -2.092, "static_dielectric_constant": 9.707, "refractive_index": 1.824, "tauc_gap_ev": 5.094, "bulk_modulus_gpa": 72.645, "shear_modulus_gpa": 44.824, "electronic_dielectric_constant": 3.244, "hse06_gap_between_levels_at_gamma_ev": 4.365, "failures": [], "structure_from_the_learned_potential": {"cubic_cell_side_angstrom": 10.989, "positions_angstrom": {"Ca": [[5.567, 3.4, 2.513], [9.924, 7.925, 7.975], [9.425, 4.066, 2.545], [4.35, 8.966, 6.358], [4.578, 2.883, 6.813], [2.043, 0.21, 8.358], [10.665, 9.717, 10.728], [10.76, 5.593, 10.463], [5.685, 10.292, 0.849], [2.892, 5.715, 9.278], [4.686, 2.358, 10.502], [8.016, 1.774, 10.816], [10.282, 1.629, 5.254]], "Mg": [[6.418, 8.935, 4.212], [7.852, 4.019, 8.272], [2.302, 1.033, 2.002], [4.659, 6.315, 0.747], [7.411, 1.028, 3.18]], "N": [[6.721, 1.948, 4.919], [8.563, 5.296, 9.748], [1.09, 7.752, 6.284], [2.479, 3.287, 5.45], [0.275, 1.07, 9.669], [9.119, 3.691, 5.333], [10.427, 2.472, 0.986], [10.666, 10.092, 5.081], [3.224, 7.798, 8.188], [6.802, 6.42, 0.168], [5.793, 6.406, 2.721], [0.068, 6.204, 1.881], [2.999, 7.216, 2.319], [3.007, 3.568, 2.77], [2.317, 2.448, 0.399], [4.257, 8.071, 10.817], [6.529, 6.998, 5.434], [1.59, 9.072, 3.867], [0.447, 0.296, 2.521], [4.356, 8.464, 4.049], [8.933, 10.962, 1.264], [3.243, 10.042, 1.769], [10.04, 8.726, 2.598], [2.141, 5.384, 0.446], [7.166, 8.741, 1.855], [5.109, 9.739, 8.43], [8.549, 8.606, 6.333], [10.257, 6.354, 4.529], [4.339, 5.443, 4.489], [8.121, 10.152, 3.886]], "O": [[1.484, 8.155, 0.53], [6.492, 3.707, 9.811], [5.969, 10.348, 5.552], [0.326, 3.558, 9.664], [7.617, 3.883, 1.16], [6.943, 4.452, 4.131], [8.813, 5.974, 6.833], [9.065, 2.491, 8.545], [6.055, 1.37, 1.769], [1.873, 5.703, 4.329], [9.079, 7.975, 10.091], [9.237, 1.857, 3.219], [7.237, 7.234, 8.294], [6.347, 1.101, 7.458], [8.511, 0.317, 6.178], [6.677, 3.954, 6.718], [4.102, 1.364, 8.515], [0.376, 5.042, 6.343], [0.836, 6.612, 8.73], [0.697, 9.19, 8.518], [2.637, 4.053, 7.93], [6.147, 0.669, 10.044], [4.434, 4.292, 0.635], [2.284, 10.213, 6.319], [2.874, 9.942, 10.051], [0.478, 2.52, 7.226], [8.493, 6.437, 2.477]], "Si": [[1.615, 6.66, 1.419], [8.545, 9.632, 2.313], [6.048, 5.78, 4.408], [0.155, 9.848, 3.356], [3.061, 8.909, 3.043], [10.049, 1.136, 1.963], [7.323, 4.723, 10.804], [6.861, 0.621, 5.98], [1.205, 9.34, 5.532], [9.691, 5.189, 5.698], [1.572, 7.887, 8.01], [10.64, 2.352, 8.711], [4.23, 6.868, 3.446], [7.906, 6.886, 9.789], [0.692, 2.339, 10.833], [10.006, 7.016, 2.881], [4.031, 8.82, 9.279], [7.42, 3.417, 5.373], [8.943, 9.887, 5.372], [1.588, 3.711, 6.775], [7.643, 7.25, 6.647], [0.819, 6.386, 5.297], [5.434, 0.358, 8.612], [7.113, 7.08, 1.782], [2.937, 9.008, 0.433], [2.829, 3.965, 1.132], [2.911, 4.377, 4.237]]}}, "structure_relaxed_by_dft": {"cubic_cell_side_angstrom": 10.96, "positions_angstrom": {"Ca": [[5.546, 3.391, 2.518], [9.902, 7.893, 7.974], [9.392, 4.066, 2.523], [4.35, 8.931, 6.347], [4.563, 2.879, 6.827], [2.04, 0.22, 8.34], [10.628, 9.681, 10.708], [10.728, 5.558, 10.434], [5.678, 10.256, 0.833], [2.911, 5.681, 9.244], [4.699, 2.323, 10.518], [8.022, 1.767, 10.737], [10.286, 1.618, 5.188]], "Mg": [[6.406, 8.915, 4.193], [7.817, 4.005, 8.239], [2.31, 1.108, 2.049], [4.634, 6.3, 0.764], [7.377, 1.029, 3.145]], "N": [[6.685, 1.953, 4.88], [8.531, 5.28, 9.723], [1.095, 7.725, 6.274], [2.442, 3.243, 5.418], [0.253, 1.055, 9.652], [9.098, 3.662, 5.353], [10.413, 2.491, 0.986], [10.641, 10.067, 5.076], [3.228, 7.773, 8.172], [6.765, 6.4, 0.168], [5.777, 6.385, 2.716], [0.064, 6.187, 1.866], [2.988, 7.199, 2.317], [2.969, 3.528, 2.755], [2.317, 2.436, 0.375], [4.258, 8.066, 10.803], [6.517, 6.984, 5.411], [1.591, 9.055, 3.866], [0.444, 0.323, 2.534], [4.35, 8.437, 4.039], [8.903, 10.945, 1.256], [3.234, 10.033, 1.776], [10.024, 8.714, 2.581], [2.138, 5.371, 0.436], [7.142, 8.719, 1.859], [5.116, 9.709, 8.402], [8.531, 8.601, 6.346], [10.229, 6.332, 4.515], [4.338, 5.389, 4.466], [8.104, 10.132, 3.876]], "O": [[1.485, 8.145, 0.527], [6.467, 3.68, 9.776], [5.95, 10.323, 5.533], [0.324, 3.542, 9.618], [7.584, 3.864, 1.161], [6.962, 4.444, 4.1], [8.791, 5.964, 6.822], [9.017, 2.479, 8.539], [5.999, 1.368, 1.746], [1.883, 5.687, 4.323], [9.041, 7.964, 10.077], [9.191, 1.873, 3.198], [7.198, 7.207, 8.278], [6.323, 1.124, 7.426], [8.486, 0.344, 6.153], [6.64, 3.963, 6.686], [4.098, 1.359, 8.52], [0.377, 5.02, 6.333], [0.843, 6.583, 8.719], [0.703, 9.164, 8.499], [2.625, 4.031, 7.896], [6.164, 0.657, 10.012], [4.428, 4.28, 0.644], [2.296, 10.176, 6.315], [2.881, 9.934, 10.019], [0.46, 2.488, 7.197], [8.467, 6.423, 2.467]], "Si": [[1.612, 6.644, 1.409], [8.523, 9.612, 2.304], [6.045, 5.756, 4.394], [0.163, 9.834, 3.351], [3.058, 8.895, 3.041], [10.021, 1.151, 1.95], [7.289, 4.703, 10.772], [6.835, 0.636, 5.95], [1.205, 9.313, 5.528], [9.661, 5.168, 5.69], [1.578, 7.859, 7.996], [10.596, 2.326, 8.682], [4.209, 6.839, 3.446], [7.871, 6.867, 9.774], [0.694, 2.327, 10.797], [9.982, 7.004, 2.87], [4.038, 8.794, 9.257], [7.399, 3.407, 5.354], [8.917, 9.872, 5.368], [1.567, 3.682, 6.749], [7.617, 7.244, 6.633], [0.819, 6.368, 5.284], [5.434, 0.356, 8.585], [7.086, 7.059, 1.775], [2.936, 9.008, 0.438], [2.816, 3.947, 1.114], [2.896, 4.342, 4.225]]}}, "run_times": ["melt and quench on the learned potential PET-MAD-S 1.6 (with VASP's single points, to correct its pressure), 6 runs (99 to 102 atoms): 7,557 to 8,608 s each on 4 vCPUs (AMD EPYC).", "r²SCAN+rVV10 relaxation in VASP, 6 runs (99 to 102 atoms): 465 to 1,894 s each on 16 vCPUs (AMD EPYC, Intel Xeon).", "r²SCAN response to a field in VASP, 4 runs (99 to 102 atoms): 676 to 1,509 s each on 16 vCPUs (AMD EPYC, Intel Xeon).", "r²SCAN+rVV10 force constants in VASP, 4 runs (99 to 102 atoms): 393 to 797 s each on 16 vCPUs (AMD EPYC, Intel Xeon).", "r²SCAN+rVV10 elastic constants in VASP, 6 runs (99 to 102 atoms): 664 to 1,036 s each on 16 vCPUs (AMD EPYC, Intel Xeon).", "HSE06 levels in VASP, 4 runs (99 to 102 atoms): 161 to 203 s each on 16 vCPUs (AMD EPYC).", "r²SCAN optical spectrum in VASP, 4 runs (99 to 102 atoms): 392 to 840 s each on 16 vCPUs (AMD EPYC, Intel Xeon)."]}